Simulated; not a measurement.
{"formula": "Nb3Ir", "space_group": "Pm-3n", "property": "sound speeds, the Debye temperature, and rough estimates of the thermal conductivity", "method": {"name": "Christoffel's equation for sound, starting from the crystal as relaxed in AM05", "program": "VASP 6.6.1", "run_in": "AM05", "by_quantity": ["Debye temperature, longitudinal speed of sound, transverse speed of sound: AM05, from the elastic constants"], "in_general": "The elastic constants, from strained cells in the ground state's own method, give the speeds and the Debye temperature. Cahill's model gives the conductivity of a glass, and Slack's formula a rough one for the crystal, with no scattering calculated and the anharmonicity guessed from Poisson's ratio. In our test on 51 measured crystals, with r²SCAN's elastic constants, Slack's was typically off by a factor of 2.6, either way. The ground state's own program gives the stresses. Our own scripts fit the elastic constants to them, and apply the published formulas."}, "values": {"longitudinal_sound_speed_of_a_polycrystal_in_km/s": 5.74, "shear_sound_speed_of_a_polycrystal_in_km/s": 3.06, "Debye_mean_of_the_sound_speeds_in_km/s": 3.39, "highest_sound_speed_in_any_direction_in_km/s": 6.24, "lowest_sound_speed_in_any_direction_in_km/s": 2.68, "acoustic_impedance_of_a_polycrystal_in_MRayl": 67.6, "Debye_temperature_from_the_elastic_constants_in_K": 396, "least_lattice_thermal_conductivity_at_300_K_by_Cahill's_model_in_W/(m_K)": 0.9, "lattice_thermal_conductivity_at_300_K_by_Slack's_formula_in_W/(m_K)": null}, "structure": {"cell": {"a": 5.103}, "sites": [["Nb", "6c", 0.25, 0, 0.5], ["Ir", "2a", 0, 0, 0]], "relaxed_in": "AM05", "starting_structure": "a measured one from the Crystallography Open Database"}, "notes_on_the_results": {"notes": ["Sound, from the elastic constants by VASP's AM05: in a polycrystal 5.74 km/s lengthwise and 3.06 in shear, from a bulk modulus of 240 GPa, a shear modulus of 110 GPa and a density of 11.77 g/cm³. Its acoustic impedance is 67.6 MRayl.", "The three waves' speeds in km/s are 6.24, 2.68 and 2.68 along a. Over all directions they range from 2.68 to 6.24.", "Debye temperature: 396 K, from a mean speed of 3.39 km/s, which is over the single crystal's directions and weights the slowest waves most.", "Cahill's model gives 0.90 W/(m K) at 300 K for the conductivity that its lattice would have as a glass, which is roughly the least that it could have.", "In AM05 it is a metal, whose electrons carry and scatter heat, so Slack's estimate is left out."]}, "run_times": {"this_calculation": ["The learned potential PET-OMat, finite-difference Hessian to precondition DFT's relaxation, 2 runs (8 atoms): 7 s each on 4 vCPUs (Intel Xeon).", "VASP, AM05 relaxation in a fixed cell for the elastic constants, 2 runs (8 atoms, 13×13×13 k-mesh, 3 steps): 11 to 13 min each on 16 vCPUs.", "Together these used 6.6 vCPU-hours."]}}